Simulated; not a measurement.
{"formula": "YScIn2", "space_group": "Pmmm", "property": "a calculation that gave no result", "of": {"calculation": "magnetocrystalline anisotropy", "settings": {"functional": "r2SCAN", "self-consistent": false}}, "method": {"name": "magnetocrystalline anisotropy, for the crystal as relaxed in r²SCAN", "program": "dft"}, "notes": ["The remaining notes are on the crystal's structure and ground state.", "r²SCAN can give a metal moments that are too large, or that the real one lacks, and can choose the wrong order."], "caution": "The crystal's structure or ground state is in some doubt; see the notes after the results.", "structure": {"cell": {"a": 3.314, "b": 4.334, "c": 6.776}, "sites": [["Y", "1a", 0, 0, 0], ["Sc", "1c", 0, 0, 0.5], ["In", "2t", 0.5, 0.5, 0.2692]], "relaxed_in": "r²SCAN", "starting_structure": "a calculated one from the Alexandria database"}, "ground_state": {"method": "r²SCAN", "program": "dft", "energy_above_hull_meV_per_atom": 15, "magnetic_order": "antiferromagnetic"}, "notes_on_the_results": {"notes": ["The anisotropy is not settled, since the spins' response to spin–orbit coupling could not be solved.", "The remaining notes are on the crystal's structure and ground state.", "Learned potentials relaxed some other structures of this formula and put them higher, and DFT didn't calculate them, so one may still be lower."]}, "run_times": {"this_calculation": ["r²SCAN single point with force-theorem magnetic anisotropy, stopped by an error (8 atoms, 216 k-points, spin-polarised): 34 s on 16 vCPUs (AMD EPYC)."]}}